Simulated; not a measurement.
{"formula": "RbTa2Se4", "space_group": "C2/m", "property": "relaxed structure and formation energy", "method": {"name": "r²SCAN+rVV10", "program": "dft"}, "notes": ["A learned potential took the relaxation's first steps, and DFT finished it. No distortion of lower symmetry was looked for, except any that an order of spins or orbitals brings, so the crystal may be unstable against one.", "The values with spin–orbit coupling rest on a further run, with no atom moved and the spins started along c. All the others leave it out.", "The hull is built from a list of measured and predicted phases of these elements, in the same method. Most of those were relaxed by a learned potential and then loosely by DFT, which in a few left the potential's cell as it was.", "In our tests the cohesive energies of 22 transition metals missed by 0.4 eV per atom on average, and a compound carries its elements' errors in proportion.", "A label such as Se1 counts that element's sites, in the structure's order.", "The formation energy is relative to bcc Rb, bcc Ta and trigonal Se."], "caution": "Some of these results are doubtful; see the notes after them.", "values": {"formation_energy_eV_per_atom": -1.054, "energy_above_hull_meV_per_atom": 73, "cohesive_energy_eV_per_atom": 5.1, "band_gap_eV": 0.0, "states_at_fermi_level_per_eV_per_atom": 0.26, "unenhanced_sommerfeld_coefficient_mJ_per_K2_per_mol_of_atoms": 0.61, "density_g_per_cm3": 6.95, "volume_Å3_per_atom": 26.05, "magnetic_order": "antiferromagnetic", "kind_of_order_is_decided_in_this_method": true, "net_moment_μB_per_formula_unit": 0.0, "formation_energy_with_spin_orbit_eV_per_atom": -1.051, "band_gap_with_spin_orbit_eV": 0.0, "states_at_fermi_level_with_spin_orbit_per_eV_per_atom": 0.26, "dimensions_of_bonding": 3, "is_polar": false, "nearest_neighbours_Å": {"Ta–Se": 2.59, "Rb–Se": 3.33}, "neighbours": {"Rb": "8 Se (4 at 3.33, 2 at 3.58 and 2 at 4.15 Å) and 2 Rb at 3.57 Å", "Ta": "6 Se at 2.59 to 2.70 Å and 2 Ta at 3.04 Å [TaSe₆ octahedron, angles 79 to 108°]", "Se1": "3 Ta (1 at 2.59 and 2 at 2.60 Å) and 2 Rb at 3.58 and 4.15 Å", "Se2": "3 Ta (2 at 2.64 and 1 at 2.70 Å) and 2 Rb at 3.33 Å"}, "lowest_mixture_of_other_formulas": [{"formula": "RbTa3Se6", "space_group": "P-62m", "share_of_atoms": 0.798, "formation_energy_eV_per_atom": -1.079, "structure_is_from": "our own calculations"}, {"formula": "Rb3TaSe4", "space_group": "Pnma", "share_of_atoms": 0.168, "formation_energy_eV_per_atom": -1.35, "structure_is_by_analogy": true}, {"formula": "Ta3Se", "space_group": "P4/nmm", "share_of_atoms": 0.034, "formation_energy_eV_per_atom": -0.413, "structure_is_from": "our own calculations"}], "energy_above_that_mixture_meV_per_atom": 49}, "structure": {"cell": {"a": 16.934, "b": 3.571, "c": 6.181, "beta": 102.66}, "sites": [["Rb", "2a", 0, 0, 0], ["Ta", "4i", 0.253, 0, 0.3026], ["Se", "4i", 0.1401, 0, 0.5263], ["Se", "4i", 0.3319, 0, 0.9669]], "relaxed_in": "r²SCAN+rVV10", "before_relaxation": {"source": "a calculated one from the Alexandria database", "space_group": "C2/m", "cell": {"a": 17.353, "b": 3.578, "c": 6.263, "beta": 103.95}, "sites": [["Rb", "2a", 0, 0, 0], ["Ta", "4i", 0.2526, 0, 0.3019], ["Se", "4i", 0.1419, 0, 0.5198], ["Se", "4i", 0.3314, 0, 0.9741]]}}, "notes_on_the_results": {"notes": ["The states at the Fermi level are averaged over about 0.1 eV. Its bands overlap so little that this average may be what gives it most of them, so they and the Sommerfeld coefficient are only rough.", "Through its 6 Se, Ta shares edges with 6 Ta. That count leaves out Rb.", "The crystal lies 73 meV per atom above another structure of this formula, one from our own calculations in space group P-6m2. That structure has a formation energy of −1.127 eV per atom and 26.0 Å³ per atom, and is listed with 14 atoms in its primitive cell. On its own mesh of k-points, that structure's gap is zero in r²SCAN+rVV10.", "The relaxed crystal is itself among the listed phases, one from Alexandria.", "Only some starts reach its moments, and DFT often gives such a metal moments that the real one lacks, so this one's may not be real.", "In its magnetic order, a distortion strains the crystal by up to 0.2% and shifts atoms by up to 0.03 Å, which is averaged out in the structure that is given. Before that averaging, Ta has 6 Se at 2.59 to 2.70 Å.", "It has no gap, as the valence and conduction bands overlap, by at least 0.08 eV.", "With spin–orbit coupling it has no gap, as the valence and conduction bands overlap by at least 0.05 eV. Without it there is none, as they overlap by at least 0.08 eV. The two overlaps come from different k-points, so a change in them needn't all be the coupling's."], "on_the_method": {"known_error": "On compounds with a large volume per atom in our tests, it missed measured formation enthalpies by 0.06 eV per atom and volumes by 1.7% on average. Its competing phases and elements may have used any of our builds. Put on one zero, their energies agreed within 0.13 meV per atom in nine of ten, but about one magnetic run in fifty ended in another state."}}, "run_times": {"relaxation_and_ground_state": ["The learned potential PET-MAD, first guess at the structure, which DFT may not use (7 atoms): 14 s on 4 vCPUs (AMD EPYC).", "r²SCAN+rVV10 single point, 17 runs: from 8 s (7 atoms, 200 k-points, light settings) to 45 s (14 atoms, 100 k-points, light settings) on 4 vCPUs, summing to 6.8 min.", "r²SCAN+rVV10 single point, 7 runs: from 6 s (7 atoms, 540 k-points) to 42 s (28 atoms, 60 k-points, spin-polarised, light settings) on 16 vCPUs (AMD EPYC), summing to 2.2 min.", "r²SCAN+rVV10 single point (14 atoms, 120 k-points, spin-polarised, light settings): 3 s on one H100 GPU.", "r²SCAN+rVV10 relaxation (7 atoms, 200 k-points, 7 steps): 4 s on one H100 GPU.", "r²SCAN+rVV10 relaxation (14 atoms, 120 k-points, spin-polarised, 7 steps): 46 s on 16 vCPUs (Intel Xeon).", "r²SCAN+rVV10 single point with band energies, 3 runs (14 atoms, 288 k-points, spin-polarised): from 71 s (bands at 68 k-points) to 1.8 min (bands at 340 k-points) on 16 vCPUs, summing to 4.2 min.", "r²SCAN+rVV10 single point with density of states (14 atoms, 48 k-points, 384-point k-mesh for the density of states, spin-polarised): 99 s on 16 vCPUs (Intel Xeon).", "r²SCAN+rVV10+SOC single point with density of states (14 atoms, 48 k-points, 384-point k-mesh for the density of states): 42 s on one H100 GPU.", "r²SCAN+rVV10+SOC single point with band energies (14 atoms, 48 k-points, bands at 16 k-points): 3.5 min on 16 vCPUs (Intel Xeon).", "Together these used 3.7 vCPU-hours and 49 s of an H100."]}}